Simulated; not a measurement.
{"formula": "BTe", "space_group": "R-3m", "property": "Seebeck coefficient against doping and temperature", "of": {"carriers": "holes"}, "method": {"name": "Boltzmann equation at a constant relaxation time, on r²SCAN's bands with spin–orbit coupling and without rVV10", "program": "The DFT code and BoltzTraP2 26.3.1", "known_error": "In our only tests with gaps over 1 eV in r²SCAN, on three oxides and TiCoSb, whose gaps reach 2.2 eV, it fell short of all 14 measured coefficients, typically by a third."}, "notes": ["BoltzTraP2 interpolated the bands from 521 k-points that symmetry leaves distinct, and misses further points near the edges by about 2 meV.", "Each mass is that of one parabolic band with as many holes and the same conductivity or Seebeck coefficient.", "The values without an axis are for grains of all orientations side by side.", "While one sign of carrier conducts, the coefficient depends on how the relaxation time changes with energy, and not on its length. The second set of values has scattering in proportion to the density of states, which in doped crystals missed measurements by more, nearly always falling short, and sometimes had the wrong sign.", "Doping only moves the Fermi level in the static crystal's bands, which is crude at 10²¹ per cm³. Phonon drag and polarons are left out, and whether the crystal can be so doped or so heated isn't calculated.", "The remaining notes are on the crystal's structure and ground state.", "The gap in r²SCAN+rVV10 is typically 20 to 30% too narrow, by our tests.", "With spin–orbit coupling a gap in r²SCAN+rVV10 is usually too narrow, so it needn't be nearer the real one than the gap without."], "caution": "Some of these results are doubtful; see the notes after them.", "values": {"net_doping_per_cm3": [1e+18, 1e+19, 1e+20, 1e+21], "seebeck_coefficient_microvolt_per_K": {"300 K": [415, 227, 102, 22], "600 K": [538, 343, 174, 45], "900 K": [603, 406, 220, 68]}, "seebeck_coefficient_with_scattering_by_density_of_states_microvolt_per_K": {"300 K": [348, 165, 44, 8], "600 K": [452, 260, 104, 19], "900 K": [520, 325, 151, 32]}, "seebeck_coefficient_by_axis_microvolt_per_K": {"a": {"300 K": [425, 240, 127, 22], "600 K": [566, 372, 196, 46], "900 K": [626, 429, 236, 70]}, "c": {"300 K": [406, 216, 70, 21], "600 K": [502, 307, 136, 43], "900 K": [565, 369, 187, 63]}}, "conductivity_over_relaxation_time_1e18_per_ohm_m_s": {"300 K": [0.057, 0.56, 5.3, 46], "600 K": [0.054, 0.54, 5.4, 45], "900 K": [0.053, 0.53, 5.2, 44]}, "conductivity_over_relaxation_time_by_axis_1e18_per_ohm_m_s": {"a": {"300 K": [0.039, 0.39, 4.5, 51], "600 K": [0.045, 0.45, 5.1, 50], "900 K": [0.05, 0.5, 5.2, 49]}, "c": {"300 K": [0.091, 0.89, 6.9, 35], "600 K": [0.073, 0.72, 6.0, 34], "900 K": [0.06, 0.59, 5.2, 33]}}, "undoped_seebeck_coefficient_microvolt_per_K": {"900 K": -133}, "undoped_seebeck_coefficient_with_scattering_by_density_of_states_microvolt_per_K": {"900 K": 427}, "undoped_seebeck_coefficient_by_axis_microvolt_per_K": {"a": {"900 K": -322}, "c": {"900 K": 541}}, "undoped_conductivity_over_relaxation_time_1e18_per_ohm_m_s": {"900 K": 0.0014}, "undoped_conductivity_over_relaxation_time_by_axis_1e18_per_ohm_m_s": {"a": {"900 K": 0.0016}, "c": {"900 K": 0.0009}}, "undoped_carriers_of_each_sign_per_cm3": {"900 K": 1.2e+16}, "fermi_level_below_the_valence_band_top_eV": {"300 K": [-0.06, 0.01, 0.13, 0.44], "600 K": [-0.18, -0.05, 0.1, 0.43], "900 K": [-0.32, -0.14, 0.06, 0.42]}, "conductivity_mass_in_electron_masses": {"300 K": [0.5, 0.51, 0.53, 0.62], "600 K": [0.52, 0.52, 0.52, 0.63], "900 K": [0.53, 0.53, 0.54, 0.65]}, "seebeck_mass_in_electron_masses": {"300 K": [0.54, 0.56, 0.8, 0.73], "600 K": [0.7, 0.72, 0.82, 0.75], "900 K": [0.78, 0.79, 0.82, 0.78]}, "highest_power_factor_over_relaxation_time_1e10_W_per_m_K2_s": {"300 K": 6.8, "600 K": 18, "900 K": 30}, "doping_at_that_power_factor_per_cm3": {"300 K": 2e+20, "600 K": 2e+20, "900 K": 3e+20}, "seebeck_coefficient_at_that_power_factor_microvolt_per_K": {"300 K": 80, "600 K": 125, "900 K": 147}, "with_a_coefficient_of_at_least_100_microvolt_per_K": {"highest_power_factor_over_relaxation_time_1e10_W_per_m_K2_s": {"300 K": 5.7}, "doping_at_that_power_factor_per_cm3": {"300 K": 1e+20}, "seebeck_coefficient_at_that_power_factor_microvolt_per_K": {"300 K": 100}}, "gap_of_these_bands_eV": 1.44}, "structure": {"cell": {"a": 3.572, "c": 22.511}, "sites": [["B", "6c", 0, 0, 0.0372], ["Te", "6c", 0, 0, 0.2507]], "relaxed_in": "r²SCAN+rVV10", "starting_structure": "a guess, made by putting other elements into a known structure and scaling its cell"}, "ground_state": {"method": "r²SCAN+rVV10", "program": "dft", "energy_above_hull_meV_per_atom": 130, "magnetic_order": "none"}, "notes_on_the_results": {"notes": ["The bands have a gap of 1.44 eV, against a gap of 1.58 eV without spin–orbit coupling.", "Within 0.3 eV of their top, the valence bands have maxima at the zone-boundary point k = (0, 0, 1.5) (one valley) and at the zone-boundary point k = (0, 0, 1.5) (one valley, 0.12 eV lower). Here k is in the reciprocal axes of the conventional cell. Valleys with a barrier of under 15 meV between them count as one.", "The undoped values hang on the gap, and the coefficient above all on the assumption that electrons and holes have the same relaxation time. At 900 K the two sets disagree even in its sign, so the bands alone don't settle it. At 900 K they hold only for a perfect crystal, since a real one's defects can outnumber so few carriers. At 300 and 600 K the gap is too wide for the sums to give them.", "The highest power factor is sought among the dopings of 10¹⁷ to 10²¹ per cm³ that give the coefficient the carriers' own sign, and leave the Fermi level within 0.5 eV of the gap. At 300 K its coefficient is under 100 μV/K in size, so the carriers' own conduction of heat would leave a poor thermoelectric."]}, "run_times": {"this_property": ["r²SCAN single point, 2 runs (4 atoms): 6 s (121 k-points) and 7 s (512 k-points) on 4 vCPUs (AMD EPYC).", "r²SCAN single point with band energies, 2 runs (4 atoms, 121 k-points): 6 s (bands at 26 k-points) and 7 s (bands at 94 k-points) on 4 vCPUs (AMD EPYC).", "r²SCAN+SOC single point with band energies, 2 runs (4 atoms, 121 k-points): 13 s (bands at 60 k-points) and 13 s (bands at 52 k-points) on 4 vCPUs (Intel Xeon).", "r²SCAN+SOC single point with band energies, 2 runs (4 atoms, 121 k-points): 7 s (bands at 195 k-points) and 12 s (bands at 254 k-points) on 16 vCPUs (Intel Xeon).", "BoltzTraP2, band interpolation and Boltzmann transport (4 atoms, 5 bands, 521 irreducible k-points): 32 s on 4 vCPUs (Intel Xeon).", "BoltzTraP2, band interpolation and search for valleys (4 atoms, 5 bands, 521 irreducible k-points): 32 s on 4 vCPUs (Intel Xeon).", "Together these used 13 vCPU-minutes."]}}